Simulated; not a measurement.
{"material": "amorphous Ta₂O₅", "defect": "Al in place of Ta", "method": "These results are calculated by density functional theory, in the hybrid HSE06 unless a key names another functional. The film is modelled by 6 periodic cells, with no surface, which were chosen from 8 for a low energy and a wide gap. First the learned potential PET-MAD-S 1.6 quenched them from the melt at about 70 K/ps, with springs to keep hot anions from pairing. r²SCAN then aged each by keeping whichever of over 100 local disturbances lowered it, and r²SCAN+rVV10 relaxed it to zero stress. Plain r²SCAN then relaxed its atoms once more. Each site is a random Ta atom of a cell. The film only relaxes about the defect, and isn't melted or annealed with it, so an impurity that was there during growth may be bonded otherwise. Our plane-wave PAW DFT code relaxed each charge at fixed volume and spin, first in r²SCAN (500 eV) from distorted starts and from the neighbouring charges' structures, and then in HSE06 (450 eV) from the best of those, at Γ. Spin–orbit coupling and zero-point motion are left out. Charged cells have Kumagai and Oba's correction, and vertical levels that of Gake et al., both in our own code, with the film's dielectric constants from perturbation theory in r²SCAN, at Γ in one to three of its cells.", "known_error": "In our tests, mostly on vacancies, H and main-group guests in oxides and nitrides, a site's thermodynamic level in HSE06 moved by 0.05 eV in VASP at the same structures (root mean square), by 0.2 in a cell four times as large, and by 0.2 with 60% more starts, which moved a mean of six sites by 0.1. Most hardly moved, and a few by 1 eV or more. Those starts moved HSE06's vertical levels by 0.4 eV, and formation energies in both HSE06 and r²SCAN by 0.2, apart from two sites in Si₃N₄. Where we compared them, HSE06's gaps of such cells lay from about 1.5 eV under measured ones (SiO₂ and AlN) to about 1 over (Nb₂O₅), so whether a level near an edge is in a real film's gap isn't settled.", "check_against_measurements": "In HSE06, eleven vertical levels in amorphous oxides were 0.9 eV from measured absorption, photoemission and detrapping energies (root mean square), which misses our bar of 0.6, though an absorption also has the attraction that these leave out. The error in a change was 1.2 eV, against 2.1 for predicting none. HSE06's thermodynamic levels in two silicate glasses failed against redox potentials in melts: under 80% of pairs were in order, and changes were worse than predicting none. A melt compensates each charge and these cells don't, and the errors follow the defect's charge, by about 1 eV for each unit.", "definitions": "A level is the Fermi level at which two relaxed charges are equal in energy, whatever barrier lies between them. A vertical level keeps the atoms of its first charge, and has no attraction between electron and hole. Each method's edges are its own highest filled and lowest empty levels of the same cell with nothing added. They can be tail states, and they and the film's own traps can lie on the miscoordinated atoms that a fast quench leaves. U is the level at which a charge gains an electron less that at which it loses one. It is given only at sites where every carrier is on or beside the defect, and the spin on the Al changes in both steps with no bond between anions made or broken, so its mean needn't be the difference of the mean levels. A carrier counts as spread if under about half of it lies in a sphere of 15 atoms' volume. So small a cell can't hold a shallow, hydrogen-like state. A state with no unpaired electron is spin-restricted. Each method has its own state of each charge, which is the lowest that it found, except that one with a spread carrier has to be 0.7 eV lower to count, and one with a carrier trapped elsewhere 0.5 eV. Charges that weren't tried can be lower, as the film itself can trap further carriers. A bond is any contact within 0.45 Å of the covalent radii's sum that no third atom bridges at over 80°. Formation energies have the Fermi level at the method's own valence edge, and exchange atoms with fcc Al and bcc Ta. They leave out what the glass itself gained, where undoing the defect shows a gain. If the Al held all the change, its formal valence would be the charge plus 5. An atom's spin or share is that in its Voronoi cell.", "charges_tried": ["0", "−1", "−2"], "site": "4 of 6", "place_angstrom": [8.92, 2.14, 11.29], "bonds_of_the_Ta_that_was_there_in_r2scan": "O at 1.86, O at 1.90, O at 1.92, O at 1.98, O at 2.08, O at 2.22 Å", "the_host_cells_atoms_by_number_of_bonds_in_r2scan": {"O": {"2": 60, "3": 15}, "Ta": {"4": 1, "5": 14, "6": 14, "7": 1}}, "structure_before_relaxing_made_from_the_r2scan_host": {"lattice_angstrom": [[11.385, -0.149, 0.019], [-0.15, 11.592, -0.033], [0.018, -0.032, 11.585]], "positions_angstrom": {"O1": [10.08, 2.67, 7.03], "O2": [6.6, 0.81, 3.03], "O3": [1.36, 6.99, 7.25], "O4": [3.78, 0.42, 7.86], "O5": [0.48, 7.33, 9.8], "O6": [8.26, 4.22, 11.68], "O7": [0.49, 2.14, 9.58], "O8": [6.89, 9.37, 9.47], "O9": [7.6, 3.61, 7.08], "O10": [2.51, 10.36, 0.51], "O11": [4.69, 9.65, 7.81], "O12": [7.02, 8.35, 1.96], "O13": [11.04, 9.82, 5.12], "O14": [7.84, -1.3, 3.63], "O15": [6.18, 9.3, 5.57], "O16": [6.3, 3.47, 1.63], "O17": [4.39, 12.11, 4.33], "O18": [3.3, 6.65, 11.03], "O19": [7.62, 5.57, 5.23], "O20": [2.9, 8.93, 9.8], "O21": [3.16, 3.26, 3.51], "O22": [10.96, 4.2, 2.57], "O23": [5.86, 11.61, 6.14], "O24": [5.0, 9.76, 3.15], "O25": [5.49, 5.91, 6.39], "O26": [0.71, 3.21, 4.6], "O27": [2.99, 5.38, 8.45], "O28": [10.39, 6.23, 0.28], "O29": [1.05, 8.03, 0.74], "O30": [7.23, 1.32, 10.94], "O31": [9.91, 0.61, 10.91], "O32": [1.83, 5.92, 3.08], "O33": [3.13, 7.97, 2.15], "O34": [2.7, 1.44, 5.53], "O35": [10.83, 11.57, 8.2], "O36": [8.93, 3.02, 9.53], "O37": [5.44, 6.15, 1.56], "O38": [9.92, 4.56, 5.12], "O39": [10.57, 9.06, 7.38], "O40": [4.81, 8.71, 12.05], "O41": [4.74, -0.13, -0.85], "O42": [8.76, 2.34, 4.22], "O43": [1.4, 4.73, 10.34], "O44": [5.26, 4.44, 10.68], "O45": [5.44, 7.28, 4.06], "O46": [7.19, 8.03, 7.38], "O47": [10.53, 6.99, 5.65], "O48": [8.61, 5.39, 2.57], "O49": [8.7, 2.24, 1.59], "O50": [7.46, 10.57, 0.38], "O51": [10.63, 3.26, 0.09], "O52": [1.69, 3.47, 1.33], "O53": [5.51, 6.9, 9.08], "O54": [4.97, 2.94, 6.67], "O55": [10.93, 4.89, 8.23], "O56": [8.29, 5.77, 8.56], "O57": [1.56, 8.15, 4.63], "O58": [6.59, 11.63, 8.61], "O59": [1.82, 9.71, 7.11], "O60": [1.99, 11.42, 9.68], "O61": [3.05, 2.33, 10.8], "O62": [9.18, 7.98, 10.01], "O63": [1.12, 0.97, 0.16], "O64": [9.67, 8.7, 1.1], "O65": [7.14, 6.5, 11.04], "O66": [0.72, 9.73, 2.76], "O67": [3.63, 1.03, 1.75], "O68": [6.24, 3.42, 4.28], "O69": [1.26, 0.86, 3.19], "O70": [10.63, 0.6, 5.22], "O71": [8.32, 10.63, 6.8], "O72": [10.82, 6.96, 3.08], "O73": [11.19, 9.85, 10.6], "O74": [8.25, 7.74, 4.51], "O75": [9.77, 11.05, 2.4], "Ta76": [10.14, 10.75, 6.67], "Ta77": [4.39, 1.2, 6.33], "Ta78": [9.17, 4.08, 8.09], "Ta79": [6.02, 10.81, 4.24], "Ta80": [3.07, 0.58, 0.01], "Ta81": [1.41, 4.15, 3.03], "Ta82": [7.3, 2.46, 2.95], "Ta83": [11.18, 10.98, 3.55], "Ta84": [1.27, 3.03, 11.06], "Ta85": [6.26, 4.25, 5.96], "Ta86": [4.24, 5.78, 9.75], "Ta87": [6.42, 4.98, 0.48], "Ta88": [9.8, 4.78, 1.17], "Ta89": [3.02, 1.44, 3.56], "Ta90": [6.43, 11.18, 10.41], "Ta91": [1.08, 5.91, 8.8], "Ta92": [5.16, 7.96, 2.25], "Ta93": [10.33, 2.7, 5.2], "Ta94": [8.29, 9.75, 1.81], "Ta95": [1.19, 7.81, 2.8], "Ta96": [0.49, 8.29, 6.22], "Ta97": [10.72, 8.1, 11.14], "Ta98": [2.96, 10.22, 8.42], "Ta99": [6.54, 9.98, 7.49], "Ta100": [7.51, 7.32, 9.38], "Ta101": [2.94, 8.55, 11.71], "Ta102": [0.22, 0.26, 10.04], "Ta103": [6.63, 7.31, 5.51], "Ta104": [9.4, 6.22, 4.26], "Al105": [8.92, 2.14, 11.29]}}, "gap_in_hse06_ev": 5.05, "gap_in_r2scan_ev": 3.94, "levels": [{"charges": "0/−1", "above_valence_edge_in_hse06_ev": 1.91, "below_conduction_edge_in_hse06_ev": 3.14, "above_valence_edge_in_r2scan_ev": 0.95, "notes_on_hse06": ["Here the spin changes on the atoms beside the Al, and hardly on the Al itself."]}, {"charges": "−1/−2", "above_valence_edge_in_hse06_ev": 0.99, "below_conduction_edge_in_hse06_ev": 4.06, "above_valence_edge_in_r2scan_ev": 0.32, "notes_on_hse06": ["Here the spin changes on the atoms beside the Al, and hardly on the Al itself."]}, {"charges": "0/−2", "above_valence_edge_in_hse06_ev": 1.45, "below_conduction_edge_in_hse06_ev": 3.6, "above_valence_edge_in_r2scan_ev": 0.64}], "vertical_levels": [{"from_charge": "−1", "to_charge": "−2", "above_valence_edge_in_hse06_ev": 2.73, "below_conduction_edge_in_hse06_ev": 2.32}], "states_in_hse06": [{"charge": "0", "unpaired_electrons": 0, "carriers": "on or beside the defect", "lowest_of_the_charges_tried_at_fermi_levels": "below 1.45 eV", "formation_energy_in_r2scan_ev": 4.26, "bonds_of_the_added_Al": "O at 1.79, O at 1.81, O at 1.82, O at 1.85, O at 2.00 Å", "new_bonds_between_anions": ["O7–O51 at 1.47 Å"], "other_minima": [{"uncorrected_energy_over_this_in_hse06_ev": -0.32, "unpaired_electrons": 0, "carriers": "some trapped elsewhere in the film"}, {"uncorrected_energy_over_this_in_hse06_ev": -0.1, "unpaired_electrons": 0, "carriers": "some trapped elsewhere in the film"}, {"uncorrected_energy_over_this_in_hse06_ev": 0.38, "unpaired_electrons": 2, "carriers": "some trapped elsewhere in the film"}, {"uncorrected_energy_over_this_in_hse06_ev": 0.94, "unpaired_electrons": 2, "carriers": "some trapped elsewhere in the film"}, {"uncorrected_energy_over_this_in_hse06_ev": 1.2, "unpaired_electrons": 2}], "unpaired_electrons_tried_in_either_method": [0, 2], "starts": {"HSE06": 6, "r²SCAN": 17}, "largest_force_ev_per_angstrom": 0.038, "relaxed_positions_of_atoms_that_moved_over_0.15_angstrom": {"O1": [9.86, 2.75, 7.0], "O2": [6.77, 0.86, 2.91], "O6": [8.06, 4.77, 11.66], "O7": [-0.04, 2.39, 9.94], "O9": [7.43, 3.64, 7.21], "O17": [4.53, 12.27, 4.21], "O19": [7.7, 5.64, 5.38], "O22": [11.01, 4.0, 2.3], "O25": [5.45, 5.87, 6.23], "O28": [10.39, 6.07, 0.35], "O30": [7.29, 1.24, 11.05], "O31": [9.79, 0.4, 10.93], "O34": [2.69, 1.21, 5.42], "O35": [10.9, 11.69, 8.33], "O36": [8.75, 3.0, 9.71], "O39": [10.66, 9.18, 7.49], "O42": [8.94, 2.36, 3.97], "O43": [1.47, 4.6, 10.28], "O44": [5.13, 4.43, 10.52], "O47": [10.45, 7.13, 5.79], "O48": [8.65, 5.39, 2.72], "O49": [8.8, 2.72, 1.29], "O51": [10.77, 2.77, -0.35], "O52": [1.87, 3.55, 1.28], "O53": [5.41, 6.93, 8.74], "O54": [4.9, 2.96, 6.42], "O55": [10.8, 4.82, 8.36], "O56": [8.17, 5.74, 8.66], "O61": [3.12, 2.19, 10.68], "O62": [9.09, 7.8, 10.14], "O65": [6.6, 6.69, 10.9], "O68": [6.52, 3.47, 4.19], "O73": [11.15, 9.69, 10.64], "Ta76": [10.21, 10.86, 6.78], "Ta78": [9.01, 4.02, 8.28], "Ta80": [3.11, 0.42, -0.08], "Ta82": [7.4, 2.53, 2.75], "Ta84": [1.49, 2.97, 11.14], "Ta86": [4.24, 5.85, 9.59], "Ta87": [6.21, 5.01, 0.39], "Ta88": [9.54, 4.71, 1.29], "Ta97": [10.61, 7.87, 11.22], "Ta100": [7.35, 7.35, 9.34], "Ta102": [0.04, 0.05, 10.24], "Ta104": [9.45, 6.33, 4.41], "Al105": [8.94, 1.95, 11.19]}}, {"charge": "−1", "unpaired_electrons": 1, "carriers": "on or beside the defect", "formation_energy_in_r2scan_ev": 5.21, "correction_included_in_hse06_ev": 0.24, "bonds_of_the_added_Al": "O at 1.77, O at 1.81, O at 1.82, O at 1.83, O at 2.03 Å", "atoms_with_most_spin": [{"atom": "O51", "spin": 0.85, "from_the_added_atom_angstrom": 2.0, "bonds": "Al at 2.03, Ta at 2.19, Ta at 2.29 Å"}], "other_minima": [{"uncorrected_energy_over_this_in_hse06_ev": -0.37, "unpaired_electrons": 1, "carriers": "some trapped elsewhere in the film"}, {"uncorrected_energy_over_this_in_hse06_ev": -0.21, "unpaired_electrons": 1, "carriers": "some trapped elsewhere in the film"}, {"uncorrected_energy_over_this_in_hse06_ev": 3.0, "unpaired_electrons": 1, "carriers": "some trapped elsewhere in the film"}], "unpaired_electrons_tried_in_either_method": [1], "starts": {"HSE06": 5, "r²SCAN": 11}, "largest_force_ev_per_angstrom": 0.024, "relaxed_positions_of_atoms_that_moved_over_0.15_angstrom": {"O1": [9.91, 2.74, 7.0], "O2": [6.73, 0.84, 2.94], "O6": [8.09, 4.6, 11.64], "O9": [7.46, 3.64, 7.25], "O17": [4.51, 12.25, 4.25], "O19": [7.71, 5.63, 5.41], "O22": [10.93, 4.06, 2.42], "O34": [2.7, 1.3, 5.45], "O36": [8.96, 3.03, 9.71], "O42": [8.87, 2.31, 4.07], "O49": [8.73, 2.62, 1.41], "O53": [5.44, 6.91, 8.84], "O54": [4.93, 2.97, 6.51], "O65": [6.77, 6.66, 10.96], "O68": [6.48, 3.49, 4.25], "Ta78": [9.07, 4.05, 8.25], "Ta82": [7.39, 2.51, 2.81], "Ta84": [1.4, 2.94, 11.01], "Ta87": [6.27, 4.99, 0.43], "Ta88": [9.61, 4.76, 1.22], "Ta102": [0.09, 0.24, 10.15]}}, {"charge": "−2", "unpaired_electrons": 0, "lowest_of_the_charges_tried_at_fermi_levels": "above 1.45 eV", "formation_energy_in_r2scan_ev": 5.53, "correction_included_in_hse06_ev": 0.54, "bonds_of_the_added_Al": "O at 1.78, O at 1.83, O at 1.84, O at 1.85, O at 1.99 Å", "unpaired_electrons_tried_in_either_method": [0], "starts": {"HSE06": 2, "r²SCAN": 8}, "largest_force_ev_per_angstrom": 0.036, "relaxed_positions_of_atoms_that_moved_over_0.15_angstrom": {"O1": [9.93, 2.69, 7.02], "O2": [6.75, 0.85, 2.94], "O6": [8.12, 4.59, 11.65], "O9": [7.47, 3.63, 7.21], "O17": [4.52, 12.27, 4.24], "O19": [7.69, 5.62, 5.37], "O34": [2.7, 1.26, 5.45], "O42": [8.87, 2.32, 4.1], "O49": [8.71, 2.57, 1.42], "O53": [5.45, 6.89, 8.87], "O54": [4.91, 2.97, 6.51], "O65": [6.81, 6.67, 10.97], "O68": [6.45, 3.49, 4.24], "Ta78": [9.07, 4.03, 8.23], "Ta82": [7.4, 2.53, 2.81], "Ta88": [9.73, 4.65, 1.14], "Ta90": [6.53, 11.33, 10.43], "Ta102": [0.11, 0.22, 10.15]}}]}